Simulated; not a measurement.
{"formula": "SrP3", "space_group": "C2/m", "property": "orbital make-up of the electronic states", "method": {"name": "r²SCAN, with Löwdin's projections of the states", "program": "our DFT code", "known_error": "In our tests on 61 crystals, our DFT code and VASP agreed within 0.05 eV on a centre and 1 point on a share nine times in ten, but another choice of orbitals often changes a share by 10 to 60% of itself, and typically moves a centre by 0.1 eV, or by 0.3 for an early metal's d and 0.7 for a metal's p."}, "notes": ["Our DFT code projects the states on free atoms' orbitals, made orthogonal by Löwdin's method, and our own script averages over energy, so counts and shares are approximate.", "A shell's centre is the mean energy of the middle 80% of its filled states, over all its element's atoms, and its marks are the means around their 10% and 90% points. Its count includes its share of the bonds, so a formally empty shell has one too.", "Energies are from the valence-band top, and states are counted down to −17 eV. A shell may have gaps between its marks, so its centre is a mean and needn't be a level. Weight in a distant band can pull a mark far out, and the centre too.", "The shares of the highest filled and the lowest empty state are means over any states that are degenerate with them. Those within 0.3 eV can differ, since a flatter band nearby can outweigh that state.", "The rest of the states lies in shells that aren't named, such as most elements' outer s, or in no orbital, as between the atoms. Most metals' empty p shells aren't projected on, so their neighbours' counts and shares take in part of that weight.", "The empty d shell of Sr is projected on for the shares, and not for the counts.", "The d shell of Sr is wide enough to take in part of the neighbours' states, so its weight in the filled states can be too high."], "values": {"filled_shells": {"P 3p": {"electrons_per_atom": 3.8, "centre_eV": -3.75, "lower_mark_eV": -9.1, "upper_mark_eV": -1.1}}, "shares_within_0.3_eV_of_the_valence_band_top_percent": {"P 3p": 83, "Sr 4d": 11, "the rest": 6}, "shares_within_0.3_eV_of_the_conduction_band_bottom_percent": {"P 3p": 40, "Sr 4d": 37, "the rest": 23}, "shares_of_the_highest_filled_state_percent": {"P 3p": 85, "Sr 4d": 8, "the rest": 8}, "shares_of_the_lowest_empty_state_percent": {"Sr 4d": 52, "P 3p": 29, "the rest": 19}}, "structure": {"cell": {"a": 11.534, "b": 7.44, "c": 8.614, "beta": 103.79}, "sites": [["Sr", "4i", 0.0427, 0, 0.24], ["Sr", "4i", 0.2933, 0, 0.7236], ["P", "4i", 0.3277, 0, 0.3398], ["P", "4i", 0.4154, 0, 0.134], ["P", "8j", 0.0975, 0.2628, 0.5233], ["P", "8j", 0.1513, 0.2474, 0.9867]], "relaxed_in": "r²SCAN", "starting_structure": "a calculated one from the Materials Project"}, "ground_state": {"method": "r²SCAN", "program": "our DFT code", "energy_above_hull_meV_per_atom": 0, "magnetic_order": "none"}, "notes_on_the_results": {"notes": ["The remaining notes are on the crystal's structure and ground state.", "At its size, the gap in r²SCAN is typically 20 to 40% too narrow, by our tests, and can be under half the real one."]}, "run_times": {"this_property": ["Our DFT code, r²SCAN single point with density of states, 2 runs (16 atoms, 100 k-points, 567-point k-mesh for the density of states): 23 to 30 s each on 16 vCPUs (AMD EPYC).", "Of these, the runs added for the analysis of the shells (methods run: r²SCAN) used 8.0 vCPU-minutes.", "Of these, the runs added for the analysis of the band edges (methods run: r²SCAN) used 6.1 vCPU-minutes.", "A calculation may also rest on runs that weren't added for it."]}}